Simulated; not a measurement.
{"material": "amorphous Mg₂₉Zn₂₉Ga₂₃Hf₁₉ oxide", "nominal_atomic_percent": {"Ga": 9.98, "Hf": 8.24, "Mg": 12.58, "O": 56.62, "Zn": 12.58}, "how_its_cells_were_made": "The learned potential PET-MAD-S 1.6 cooled 6 melts of about 100 atoms (starting temperature 2900 to 4300 K) at 63 to 230 K/ps, with its pressure corrected to DFT's, to 45% of their starting temperature, and then to 300 K in a few ps. VASP, in r²SCAN+rVV10 without spin, then relaxed each glass's atoms and volume at 0 K. Springs kept the hot anions from pairing. So fast a quench leaves more disorder than a real glass has, and the composition may really crystallise or unmix.", "cell": "Number 1 of 6. One cell's values scatter about the glass's.", "atoms_in_the_cell": {"Ga": 10, "Hf": 8, "Mg": 13, "O": 57, "Zn": 13}, "structure": {"method": "A learned potential's quench, last relaxed in r²SCAN+rVV10 by our DFT code.", "cubic_cell_side_angstrom": 10.677, "positions_angstrom": {"Ga": [[6.89, 8.49, 2.57], [6.99, 0.84, 1.09], [2.49, 8.12, 4.21], [9.2, 0.05, 3.43], [4.99, 10.49, 3.78], [8.69, 0.37, 9.39], [9.22, 4.09, 6.44], [10.21, 8.04, 3.34], [2.33, 7.52, 7.17], [3.28, 2.98, 3.91]], "Hf": [[6.35, 8.37, 9.95], [5.17, 3.97, 6.41], [1.88, 0.29, 3.49], [9.9, 5.85, 9.03], [3.92, 2.56, 9.12], [5.39, 7.72, 5.47], [7.28, 3.11, 3.16], [0.15, 10.23, 6.38]], "Mg": [[7.48, 3.34, 9.13], [7.18, 5.71, 0.51], [2.25, 7.61, 10.45], [10.13, 5.45, 2.36], [8.95, 7.2, 5.83], [7.37, 9.41, 6.75], [1.92, 4.19, 7.14], [4.92, 3.55, 1.09], [3.71, 10.3, 0.71], [0.28, 2.35, 8.73], [9.34, 8.08, 0.24], [5.34, 5.33, 3.58], [10.33, 2.76, 4.19]], "O": [[5.94, 2.11, 1.9], [5.95, 9.72, 5.16], [9.13, 2.94, 7.89], [9.22, 3.69, 2.59], [10.35, 7.31, 1.71], [0.65, 4.42, 8.86], [9.79, 0.84, 5.0], [1.33, 9.03, 7.45], [3.87, 4.23, 2.72], [5.76, 9.11, 8.09], [10.28, 0.52, 8.06], [1.5, 2.39, 3.47], [3.11, 3.18, 0.15], [7.08, 7.42, 6.42], [4.9, 5.79, 5.54], [8.11, 1.21, 2.62], [8.55, 8.98, 3.4], [0.26, 3.91, 5.68], [6.02, 6.33, 9.67], [6.56, 4.72, 2.07], [3.9, 1.23, 4.09], [2.14, 2.3, 8.03], [4.91, 1.97, 7.2], [7.15, 10.23, 10.41], [5.84, 7.33, 3.56], [3.42, 8.17, 5.8], [2.54, 0.8, 1.64], [5.87, 3.56, 4.52], [5.65, 3.27, 9.91], [6.81, 4.37, 7.46], [1.44, 6.08, 6.73], [7.62, 0.45, 7.76], [9.83, 6.43, 4.25], [4.63, 8.67, 0.11], [4.25, 0.53, 9.53], [8.41, 3.06, 5.09], [1.82, 0.43, 5.55], [8.73, 4.76, 10.33], [3.18, 3.48, 5.65], [2.06, 6.47, 3.66], [9.25, 9.05, 6.25], [3.08, 5.97, 0.29], [2.04, 9.55, 10.41], [0.3, 2.03, 0.04], [9.81, 9.89, 10.35], [0.38, 7.26, 9.75], [7.43, 7.66, 1.04], [3.37, 9.45, 3.28], [0.93, 4.52, 1.48], [0.81, 8.97, 4.37], [8.36, 7.39, 9.23], [0.11, 10.63, 2.49], [5.99, 10.09, 2.26], [9.2, 5.79, 7.13], [8.15, 1.87, 10.43], [3.3, 7.5, 8.69], [3.83, 4.43, 8.05]], "Zn": [[1.77, 4.61, 10.36], [7.13, 6.21, 7.99], [0.71, 0.18, 0.59], [3.78, 9.36, 8.98], [2.53, 5.5, 2.09], [8.53, 1.59, 6.49], [0.51, 9.25, 9.15], [4.22, 5.82, 9.34], [1.66, 2.6, 1.4], [9.48, 3.05, 0.72], [0.85, 5.64, 4.98], [3.05, 1.58, 6.41], [5.73, 0.47, 8.19]]}}, "density": {"method": "The volume that VASP's r²SCAN+rVV10 gave after the learned potential's quench.", "known_error": "It was 4% from the measured density (root mean square) in 45 oxide glasses and dense films.", "g_per_cm3": 5.73}, "thermal_conductivity": {"method": "Calculated by the harmonic theory of Allen and Feldman, in r²SCAN+rVV10 without spin, by our plane-wave PAW DFT code. That relaxed the cell's atoms again at its volume, to 0.003 eV/Å, and found its force constants by perturbation theory, at 500 eV and Γ. They were interpolated to 4×4×4 wavevectors, with the long-ranged forces of the Born charges. A mode's diffusivity sums its couplings to the others by the heat flux, and we gave that sum's delta function a Gaussian's standard deviation of 1.1 meV, which is four spacings of the lower half of the modes. The modes have Bose–Einstein statistics, and the structure is frozen at every temperature. Anharmonicity, the long free paths of sound waves, any electrons' heat and a film's interfaces are left out.", "known_error": "It usually reads low, and it failed its check on films. For about 55 bulk oxide glasses at room temperature, it gave a median 0.8 of the measured value, and 0.65 to 1.1 for eight in ten. About a quarter of those were measured as diffusivities, which we multiplied by our own heat capacities. For 19 oxide and nitride films the median was 0.8 too, but that range was 0.5 to 1.6, and it predicted the changes between one laboratory's films no better than assuming none. In–Zn and In–Ga–Zn oxides read 0.45 to 0.75, and no oxide of Hf or Zr could be checked. Other temperatures are nearly unchecked, and the cold values can be much lower still, as Si₃N₄'s was at 100 K.", "at_300_k_w_per_m_k": 0.807, "along_x_y_and_z_at_300_k_w_per_m_k": [0.765, 0.867, 0.788], "by_temperature_w_per_m_k": {"100 K": 0.408, "150 K": 0.565, "200 K": 0.676, "250 K": 0.753, "300 K": 0.807, "400 K": 0.872, "500 K": 0.908, "600 K": 0.929}}, "dielectric_response": {"method": "Perturbation theory in r²SCAN+rVV10 by our DFT code, on a shifted 2×2×2 mesh, with the ions' part from the harmonic modes at Γ. One soft mode can dominate that part in a cell.", "known_error": "These weren't themselves checked against measurements. In 356 oxide cells both constants were a median 2% above those of a method in VASP, whose static constant erred by about 25% against measured oxides. That one was 1.6 to 1.8 times too high for five of nine films with much La or Zr, and only 0.4 to 0.6 of the four highest measured constants, those of Nb₂O₅, SrTa₂O₆, LaLuO₃ and a bismuth borate.", "electronic_dielectric_constant": 3.63, "static_dielectric_constant": 12.7, "mean_born_charges_e": {"Ga": 2.85, "Hf": 4.64, "Mg": 2.07, "O": -2.1, "Zn": 2.07}}, "notes_on_the_results": {"remarks": ["1 of the 6 melts showed Bragg peaks at first, and ended amorphous only when cooled again, faster."]}, "run_times": ["r²SCAN+rVV10 relaxation, perturbation theory with a field and Allen–Feldman sums in our DFT code (101 atoms): 718 s on 16 vCPUs (AMD EPYC)."]}